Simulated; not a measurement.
{"formula": "PbMoO4", "space_group": "I4_1/a", "property": "the optical frequencies, with the atoms that move in each", "method": {"name": "lattice dynamics at Γ, starting from the crystal as relaxed in optB88-vdW", "program": "VASP 6.6.1", "run_in": "optB88-vdW", "as_run": ["VASP calculated the vibrations at Γ from displacements in optB88-vdW, for the relaxed crystal."], "in_general": "The harmonic frequencies at the zone centre of the primitive cell are calculated in the ground state's own method and magnetic order, for a metal or an insulator. They leave out the longitudinal shift, anharmonicity and the rest of the zone, so they can't show that a crystal is stable. Against 15 or more crystals' measurements, r²SCAN's and HSE06's highest frequency was typically 2 or 3% off, more if soft. Our DFT code gives the force constants, or VASP the forces on displaced atoms, from which our own scripts take them. The scripts impose the crystal's symmetry and the acoustic sum rule, and find the modes."}, "notes": ["VASP calculated the vibrations at Γ from displacements in optB88-vdW, for the relaxed crystal."], "values": {"lowest_optical_vibration_at_Γ_in_cm⁻¹": 64, "highest_vibration_at_Γ_without_the_longitudinal_shift_in_cm⁻¹": 853}, "structure": {"origin_choice": 2, "cell": {"a": 5.474, "c": 12.16}, "sites": [["Pb", "4a", 0, 0.25, 0.125], ["Mo", "4b", 0, 0.25, 0.625], ["O", "16f", 0.139, 0.0155, 0.7063]], "relaxed_in": "optB88-vdW", "starting_structure": "a measured one from the Crystallography Open Database"}, "notes_on_the_results": {"notes": ["Optical vibrations at Γ in cm⁻¹, each with the element that has the largest share of its kinetic energy: 64 (×2, 97% Pb), 73 (89% Pb), 74 (43% Pb), 82 (62% Mo), 90 (×2, 41% Pb), 106 (×2, 97% O), 110 (×2, 50% Mo), 172 (100% O), 195 (×2, 82% O), 208 (100% O), 247 (85% O), 289 (×2, 81% O), 308 (100% O), 308 (100% O), 342 (96% O), 347 (×2, 92% O), 361 (96% O), 377 (100% O), 741 (×2, 77% O), 746 (81% O), 747 (×2, 77% O), 764 (75% O), 851 (100% O), 853 (100% O). In a polar crystal these are the transverse frequencies.", "Each element's frequency in cm⁻¹, if one of its atoms moved in every primitive cell, all in step, with the other atoms held, as a root mean square over sites and directions: Pb 68, Mo 380 and O 465. The root mean square of all the frequencies at Γ, with the three acoustic ones as zero, is 411 cm⁻¹."]}, "run_times": {"this_calculation": ["VASP, optB88-vdW forces in one displaced cell for Γ phonons, 10 runs (12 atoms, 75 k-points): 1.9 to 3.9 min each on 16 vCPUs, summing to 26 min."]}}